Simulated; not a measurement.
{"formula": "Y5Cu2Bi", "space_group": "I4/mcm", "property": "plasma frequency and Fermi velocity", "method": {"name": "r²SCAN", "program": "The DFT code and BoltzTraP2 26.3.1", "known_error": "In our tests on 28 metals, its plasma frequencies missed the measured ones by 13% in the median and were mostly too high, most of all in the magnets Fe and FeSn, at 1.7 and 2.6 times the measured."}, "notes": ["BoltzTraP2 interpolated the bands from 851 irreducible k-points. The sums over the Fermi surface are at 300 K, without spin–orbit coupling. The plasma frequency is Drude's, unscreened. All electrons are taken to have one mean free path λ, which isn't calculated. Correlations that make electrons heavier are left out."], "structure": {"cell": {"a": 7.967, "c": 13.043}, "sites": [["Y", "4c", 0, 0, 0], ["Y", "16l", 0.154, 0.654, 0.1388], ["Cu", "8h", 0.3684, 0.8684, 0], ["Bi", "4a", 0, 0, 0.25]], "relaxed_in": "r²SCAN", "starting_structure": "a calculated one from the Alexandria database"}, "values": {"plasma_frequency_eV": 2.1, "rms_fermi_velocity_1e5_m_per_s": 2.1, "resistivity_times_mean_free_path_1e-16_ohm_m2": 25.3, "lowest_plasma_frequency_eV": 1.95, "highest_plasma_frequency_eV": 2.36, "resistivity_times_mean_free_path_along_best_axis_1e-16_ohm_m2": 21.2, "resistivity_times_mean_free_path_along_worst_axis_1e-16_ohm_m2": 28.1}, "ground_state": {"method": "r²SCAN", "program": "dft", "energy_above_hull_meV_per_atom": 2, "magnetic_order": "none"}, "notes_on_the_results": {"notes": ["The plasma frequency is 1.95 eV in the ab plane and 2.36 along c, with a root mean square of 2.10. On their own k-mesh, these sums have 0.99 states per eV and atom at the Fermi level.", "The resistivity times λ is 28.1 × 10⁻¹⁶ Ω m² in the ab plane and 21.2 along c, with a harmonic mean of 25.3."]}, "run_times": {"this_property": ["r²SCAN single point with band energies, 9 runs (16 atoms, 5×5×5 k-mesh): from 10 s (bands at 27 k-points) to 71 s (bands at 851 k-points) on 16 vCPUs (AMD EPYC), summing to 5.6 min.", "BoltzTraP2, band interpolation and Boltzmann transport, 5 runs (16 atoms, 11 bands): from 3 s (27 irreducible k-points) to 7 s (851 irreducible k-points) on 4 vCPUs (Intel Xeon), summing to 20 s.", "Together these used 91 vCPU-minutes."]}}